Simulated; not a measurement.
{"formula": "ZrCuAs2", "space_group": "I4/mmm", "property": "orbital make-up of the electronic states", "method": {"name": "r²SCAN, with Löwdin's projections of the states", "program": "our DFT code", "known_error": "In our tests on 61 crystals, our DFT code and VASP agreed within 0.05 eV on a centre and 1 point on a share nine times in ten, but another choice of orbitals often changes a share by 10 to 60% of itself, and typically moves a centre by 0.1 eV, or by 0.3 for an early metal's d and 0.7 for a metal's p."}, "notes": ["Our DFT code projects the states on free atoms' orbitals, made orthogonal by Löwdin's method, and our own script averages over energy, so counts and shares are approximate.", "A shell's centre is the mean energy of the middle 80% of its filled states, over all its element's atoms, and its marks are the means around their 10% and 90% points. Its count includes its share of the bonds, so a formally empty shell has one too.", "Energies are from the Fermi level, and states are counted down to −12 eV, or −17 for Zr 4d, As 4s and As 4p. A shell may have gaps between its marks, so its centre is a mean and needn't be a level. Weight in a distant band can pull a mark far out, and the centre too.", "Densities of states are of both spins, and are converged to about 5%, except beside narrow peaks and in dips. Those at the Fermi level are averaged over about 0.1 eV, so beside a steep edge they take in its tail.", "The rest of the states lies in shells that aren't named, such as most elements' outer s, or in no orbital, as between the atoms. Most metals' empty p shells aren't projected on, so their neighbours' counts and shares take in part of that weight."], "structure": {"cell": {"a": 3.733, "c": 19.505}, "sites": [["Zr", "4e", 0, 0, 0.1154], ["Cu", "4d", 0, 0.5, 0.25], ["As", "4c", 0, 0.5, 0], ["As", "4e", 0, 0, 0.3365]], "relaxed_in": "r²SCAN", "starting_structure": "a calculated one from the Alexandria database"}, "values": {"filled_shells": {"Zr 4d": {"electrons_per_atom": 3.1, "centre_eV": -3.45, "lower_mark_eV": -8.9, "upper_mark_eV": -0.5}, "Cu 3d": {"electrons_per_atom": 9.7, "centre_eV": -3.86, "lower_mark_eV": -5.2, "upper_mark_eV": -2.5}, "As 4s": {"electrons_per_atom": 1.6, "centre_eV": -12.08, "lower_mark_eV": -14.2, "upper_mark_eV": -6.1}, "As 4p": {"electrons_per_atom": 3.7, "centre_eV": -4.55, "lower_mark_eV": -7.8, "upper_mark_eV": -1.8}}, "states_at_the_fermi_level_per_eV_per_atom": 0.32, "mean_states_per_eV_per_atom_in_ranges_from_the_fermi_level": {"−1.5 to 0 eV": 0.21, "−0.3 to 0 eV": 0.3, "0 to 0.3 eV": 0.42, "0 to 1.5 eV": 0.64}, "shares_at_the_fermi_level_percent": {"Zr 4d": 57, "As 4p": 24, "Cu 3d": 5, "As 4s": 4, "the rest": 10}, "states_at_the_fermi_level_per_eV_per_atom_of_its_element": {"Zr 4d": 0.73, "Cu 3d": 0.065, "As 4s": 0.028, "As 4p": 0.16}}, "ground_state": {"method": "r²SCAN", "program": "our DFT code", "energy_above_hull_meV_per_atom": 106, "magnetic_order": "none"}, "notes_on_the_results": {"notes": ["Within 1.5 eV of the Fermi level the density of states, per eV and atom and averaged over about 0.1 eV, is highest (0.85) at the upper end of that range. Within 1.5 eV of the Fermi level it is lowest (0.11) at −1.15 eV."]}, "run_times": {"this_property": ["Our DFT code, r²SCAN single point with density of states (8 atoms, 10×10×10 k-mesh, 18×18×18 k-mesh for the density of states): 15 s on 16 vCPUs (AMD EPYC)."]}}